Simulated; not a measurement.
{"formula": "Cd6SnO8", "space_group": "Fm-3m", "property": "effective masses", "method": {"name": "r²SCAN without spin–orbit coupling or phonons, as the bare bands' conductivity masses, averaged over each edge's carriers at 300 K", "program": "The DFT code and BoltzTraP2 26.3.1"}, "notes": ["The distance to the next band is the least at one k-point, among the states within 0.1 eV of the edge.", "The remaining notes are on the crystal's structure and ground state.", "The gap of an oxide of Zn, Cd, In or tetravalent Sn in r²SCAN is often half the real one."], "caution": "Some of these results are doubtful; see the notes after them.", "structure": {"cell": {"a": 9.37}, "sites": [["Cd", "24d", 0, 0.25, 0.25], ["Sn", "4a", 0, 0, 0], ["O", "8c", 0.25, 0.25, 0.25], ["O", "24e", 0.2224, 0, 0]], "relaxed_in": "r²SCAN", "starting_structure": "a calculated one from the Open Quantum Materials Database"}, "values": {"electron_mass_mₑ": 0.2, "electron_density_of_states_mass_mₑ": 0.19, "effective_density_of_conduction_states_at_300_K_per_cm3": 2.1e+18, "conduction_bottom_at": "Γ", "distance_to_the_next_conduction_band_eV": 4.17, "hole_mass_mₑ": 1.1, "hole_density_of_states_mass_mₑ": 3.2, "effective_density_of_valence_states_at_300_K_per_cm3": 1.5e+20, "valence_top_at": "Γ", "distance_to_the_next_valence_band_eV": 0.0}, "ground_state": {"method": "r²SCAN", "program": "dft", "energy_above_hull_meV_per_atom": 15, "magnetic_order": "none"}, "notes_on_the_results": {"notes": ["Three bands meet at the valence top, to within 5 meV.", "The gap of these bands, 0.57 eV, is well under HSE06's with spin–orbit coupling, 1.43, so a light band's mass is probably too light."], "on_the_method": {"known_error": "These bands' gap is far from HSE06's, which our tests don't cover, and a light band's mass can then be off by a factor of two or more."}}, "run_times": {"this_property": ["r²SCAN single point with band energies, 2 runs (15 atoms, 5×5×5 k-mesh): 14 s (bands at 20 k-points) and 15 s (bands at 24 k-points) on 4 vCPUs (Intel Xeon).", "r²SCAN single point with band energies, 4 runs (15 atoms, 5×5×5 k-mesh): from 15 s (bands at 170 k-points) to 25 s (bands at 320 k-points) on 16 vCPUs (Intel Xeon), summing to 79 s.", "BoltzTraP2, band interpolation and Boltzmann transport (15 atoms, 7 bands, 297 irreducible k-points): 11 s on 4 vCPUs (Intel Xeon).", "Together these used 24 vCPU-minutes."]}}